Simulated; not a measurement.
{"material": "amorphous SiO₂/largely crystalline HfO₂ with an oxide layer of 50% Ag and 50% Sr, at 10.9×10¹⁴ cations/cm²", "family": "thinner and thicker dipole layers between amorphous silica and largely crystalline hafnia", "design": {"dopant": "Ag", "codopant": "Sr", "share": 50, "cations": 12}, "added_cations_1e14_per_cm2": {"Ag": 5.44, "Sr": 5.44}, "method": "Learned potentials made this structure. NEP89 quenched the two films, and PET-MAD relaxed them, and then, with every mass set to 25 u, melted the middle of the stack at 5000 K, held it at 3200 K for 4.5 ps, cooled it to 1400 K in 9 ps and then to 100 K, and relaxed it. r²SCAN at 500 eV (PAW, Γ point, dipole correction) then relaxed it for up to 12 steps, towards 0.12 eV/Å. Atoms tagged 0 stayed where the potentials put them, and those tagged 2 moved as one body. The undoped stacks' and crystalline oxides' values were calculated beforehand in the DFT code, with the same PAW files. A threshold shift is the vacuum step of a blank, which is the same stack with a layer of HfO₂, less this stack's. The blank's layer has as many cations as this one. What HSE06 adds to the blank is taken from a blank with eight. No cell was tested for whether bonds still join the silica to the hafnia.", "check_against_measurements": "At this dose the method failed its check. With La, Al and Y, mean shifts from the blank were 0.37 V off, where predicting no shift gives 0.29, though the three came out in the measured order. From the stack with no layer, which wasn't the check's zero, they were 0.20 V off. The measured values were interpolated or scaled from other doses, and the other elements and quantities are unchecked at this one. No measured shift was compared for Ag. Measured with Sr alone, in other stacks: the most negative of five caps of unknown dose (Kirsch et al., Applied Physics Letters, 2008), whose shifts were 0.25 to 0.6 V in size (Sivasubramani et al., VLSI Symposium 2007).", "limits": "There is no silicon channel, gate metal or fixed charge, and the layer was put at the interface by hand. The potentials have no explicit long-range electrostatics. PET-MAD's energies favour large dipoles more than r²SCAN's do, so it probably exaggerates differences between layers. The slab's free faces can set its gap. The melt's height is fixed by an assumed volume for each oxide, which the added thickness mostly repeats.", "note": "This is one small glass. Its step scatters from glass to glass by 0.6 to 1.2 V, depending on the layer, so only the mean of many is a prediction. A state's shares are as the DFT code divides it among the atoms, and another division would give other shares.", "zero_of_the_shifts": "The blank only adds HfO₂ to HfO₂, which should shift nothing, yet its vacuum step lies 0.41 ± 0.05 V from that of the stack with no layer, for an unknown cause. So the zero of these shifts is unsure by about that much, and those from the blank were mostly more negative than the measured ones.", "threshold_shift_of_all_cells_V": {"mean": -1.502, "standard_error": 0.084, "cells": 121, "mean_from_the_stack_with_no_layer": -1.075}, "r2SCAN": {"vacuum_step_hafnia_less_silica_eV": -0.365, "slab_gap_eV": 2.023, "highest_filled_state_shares": {"O": 0.55, "Si": 0.01, "Hf": 0.01, "Sr": 0.01, "Ag": 0.42}, "lowest_empty_state_shares": {"O": 0.36, "Si": 0.04, "Hf": 0.0, "Sr": 0.02, "Ag": 0.57}, "threshold_shift_V": -1.413, "largest_force_left_eV_per_angstrom": 0.1, "dopants": {"Ag": {"effective_coordination_number": 3.15, "oxygen_bond_angstrom": 2.289, "share_of_its_oxygens_on_Si": 0.8, "share_of_its_oxygens_on_Hf": 0.4}, "Sr": {"effective_coordination_number": 5.39, "oxygen_bond_angstrom": 2.538, "share_of_its_oxygens_on_Si": 0.66, "share_of_its_oxygens_on_Hf": 0.55}}, "Si_O_Si_bridges": 39, "oxygens_on_one_Si": 18, "O_O_bonds": 0}, "structure_from_the_learned_potentials": {"cell_angstrom": [10.5, 10.5, 30.0], "elements": "O O O Si O O Si Si O O O O O O Si O O Si Si O O O Si O O Si Si Si Si O O O Si Si O O O O O O O O O Si O Si O O O O O O Si Si Si O Si O Si O Si O O Si O Si Si O O O O O O O Hf O O O Hf O O O Hf O O O O Hf Hf Hf O Hf Hf Hf O Hf Hf O Hf O Hf Hf O O O Hf Hf O O O O O Hf O O O Hf O O O Hf Hf O Hf O Hf Hf O O O O O O O O O Hf O O O O O O O O Sr Ag Ag O O O O Sr Ag Sr Ag Ag O O O Sr Sr Sr Ag O", "tags": "001010111011001110000110000011110101011110001100110011000111111100001100212122211211121222112121112111212212211112122212222121111112221122221212111111111111111111111", "positions_angstrom": [[1.993, 1.491, 8.866], [4.124, 2.274, 7.47], [1.716, 10.463, 11.475], [9.264, 4.665, 5.945], [8.758, 8.797, 9.83], [5.684, 2.677, 5.438], [4.866, 9.534, 9.446], [6.724, 5.397, 10.89], [8.079, 0.663, 10.412], [8.797, 4.752, 7.5], [9.414, 5.121, 14.093], [1.244, 5.696, 9.514], [2.145, 7.383, 7.93], [10.11, 0.345, 8.622], [10.246, 10.109, 17.386], [7.74, 6.665, 10.682], [3.47, 3.434, 9.758], [0.971, 0.713, 7.859], [4.201, 2.12, 5.864], [4.209, 0.537, 5.502], [8.827, 8.846, 5.955], [5.302, 5.97, 11.273], [8.727, 10.267, 9.174], [0.707, 1.694, 6.576], [6.186, 9.282, 5.934], [2.077, 8.446, 6.697], [9.853, 7.606, 6.265], [4.667, 9.713, 6.322], [5.454, 1.004, 13.829], [4.601, 7.507, 15.53], [9.471, 10.373, 15.974], [6.778, 4.626, 9.398], [0.854, 7.152, 8.894], [9.686, 3.528, 10.958], [7.365, 2.613, 7.569], [4.636, 2.414, 13.656], [4.688, 10.034, 7.911], [3.548, 8.982, 10.207], [2.319, 7.968, 12.363], [0.964, 8.264, 10.071], [4.68, 10.142, 13.647], [10.065, 7.369, 7.891], [2.804, 2.816, 5.291], [7.881, 3.848, 8.487], [5.436, 0.29, 10.374], [6.768, 0.202, 11.32], [1.689, 9.894, 7.302], [1.978, 3.761, 7.568], [10.034, 5.112, 11.262], [0.789, 0.811, 17.606], [3.549, 8.567, 6.022], [7.71, 10.076, 7.958], [2.098, 8.934, 11.104], [1.143, 4.817, 10.884], [2.926, 2.761, 8.437], [8.186, 3.61, 5.272], [1.425, 3.113, 6.182], [6.042, 8.379, 9.447], [7.371, 8.165, 10.387], [0.773, 3.179, 10.633], [5.985, 6.643, 15.457], [9.269, 2.888, 12.406], [6.689, 1.064, 12.661], [8.432, 4.125, 13.32], [9.304, 6.249, 5.529], [7.235, 2.443, 5.947], [7.643, 9.903, 6.348], [7.726, 0.898, 5.656], [8.845, 3.196, 9.642], [2.14, 4.903, 12.092], [0.268, 4.088, 5.612], [0.856, 7.983, 5.713], [8.311, 4.84, 24.675], [9.388, 8.104, 21.027], [1.767, 3.087, 24.299], [6.72, 3.618, 16.992], [8.308, 1.34, 24.671], [0.295, 10.088, 22.914], [9.682, 8.337, 23.2], [3.515, 9.861, 19.123], [6.131, 1.266, 15.31], [0.293, 3.089, 22.912], [2.498, 4.799, 17.244], [9.089, 6.65, 18.879], [9.565, 1.408, 21.12], [3.018, 10.095, 22.716], [4.328, 8.516, 21.088], [1.767, 10.088, 24.302], [1.768, 6.586, 24.295], [7.018, 6.587, 24.303], [5.934, 10.118, 18.114], [3.448, 3.032, 20.436], [4.433, 8.34, 23.198], [0.209, 7.848, 19.41], [3.062, 8.34, 24.668], [5.497, 10.149, 20.004], [7.926, 6.407, 20.502], [7.154, 1.126, 20.179], [7.014, 3.087, 24.3], [2.106, 3.954, 19.168], [8.311, 3.014, 20.582], [0.692, 2.52, 18.601], [0.618, 1.339, 24.728], [7.03, 7.465, 14.524], [3.062, 4.837, 24.666], [9.681, 1.338, 23.2], [5.617, 3.456, 15.248], [5.87, 8.341, 24.728], [5.543, 3.087, 22.91], [1.994, 7.14, 19.69], [4.814, 3.143, 19.07], [9.061, 10.073, 18.539], [2.433, 10.333, 20.636], [3.02, 6.589, 22.712], [4.061, 3.935, 16.436], [5.546, 6.589, 22.913], [4.429, 1.337, 23.2], [0.62, 4.84, 24.725], [9.238, 4.827, 21.111], [8.269, 10.088, 22.717], [7.016, 10.088, 24.3], [9.679, 4.838, 23.2], [8.312, 8.338, 24.673], [5.707, 4.791, 18.368], [0.62, 8.335, 24.726], [3.896, 6.674, 20.343], [8.685, 10.131, 20.557], [7.204, 4.463, 19.712], [9.262, 2.856, 18.792], [1.816, 6.255, 16.17], [5.939, 6.523, 19.803], [8.268, 6.588, 22.717], [0.296, 6.587, 22.906], [5.869, 4.838, 24.725], [4.283, 1.155, 21.052], [0.635, 9.651, 20.189], [4.432, 4.838, 23.196], [5.867, 1.337, 24.726], [3.014, 3.083, 22.713], [3.06, 1.339, 24.676], [4.127, 4.846, 21.116], [8.265, 3.091, 22.716], [1.85, 1.683, 20.184], [5.548, 10.089, 22.907], [6.981, 9.107, 11.696], [2.967, 8.196, 17.215], [7.168, 8.186, 17.942], [5.512, 9.545, 15.994], [6.594, 6.221, 16.924], [7.629, 3.287, 14.44], [5.67, 5.308, 14.572], [0.492, 8.662, 17.528], [1.091, 6.275, 13.788], [3.81, 5.737, 9.666], [8.956, 4.869, 16.681], [8.245, 8.868, 15.276], [8.696, 1.276, 14.474], [0.786, 3.69, 16.99], [7.434, 4.55, 12.085], [3.907, 5.97, 18.359], [2.959, 2.214, 11.718], [4.75, 7.796, 12.916], [7.398, 1.35, 17.552], [10.214, 0.636, 11.819], [7.044, 8.937, 20.452]]}, "structure_after_r2SCAN": {"cell_angstrom": [10.5, 10.5, 30.0], "elements": "O O O Si O O Si Si O O O O O O Si O O Si Si O O O Si O O Si Si Si Si O O O Si Si O O O O O O O O O Si O Si O O O O O O Si Si Si O Si O Si O Si O O Si O Si Si O O O O O O O Hf O O O Hf O O O Hf O O O O Hf Hf Hf O Hf Hf Hf O Hf Hf O Hf O Hf Hf O O O Hf Hf O O O O O Hf O O O Hf O O O Hf Hf O Hf O Hf Hf O O O O O O O O O Hf O O O O O O O O Sr Ag Ag O O O O Sr Ag Sr Ag Ag O O O Sr Sr Sr Ag O", "tags": "001010111011001110000110000011110101011110001100110011000111111100001100212122211211121222112121112111212212211112122212222121111112221122221212111111111111111111111", "positions_angstrom": [[1.993, 1.491, 8.866], [4.124, 2.274, 7.47], [1.525, 10.482, 11.419], [9.264, 4.665, 5.945], [8.708, 8.739, 9.784], [5.684, 2.677, 5.438], [4.811, 9.515, 9.444], [6.608, 5.353, 10.788], [8.083, 0.623, 10.406], [8.797, 4.752, 7.5], [9.066, 5.055, 14.032], [1.181, 5.693, 9.509], [2.145, 7.383, 7.93], [10.11, 0.345, 8.622], [9.687, 9.723, 17.104], [7.652, 6.615, 10.689], [3.448, 3.444, 9.754], [0.971, 0.713, 7.859], [4.201, 2.12, 5.864], [4.209, 0.537, 5.502], [8.827, 8.846, 5.955], [5.163, 5.9, 11.075], [8.733, 10.234, 9.173], [0.707, 1.694, 6.576], [6.186, 9.282, 5.934], [2.077, 8.446, 6.697], [9.853, 7.606, 6.265], [4.667, 9.713, 6.322], [5.242, 0.823, 13.594], [4.009, 7.249, 15.222], [9.056, 9.973, 15.621], [6.729, 4.64, 9.288], [0.854, 7.152, 8.894], [9.618, 3.531, 10.982], [7.365, 2.613, 7.569], [4.416, 2.215, 13.374], [4.688, 10.034, 7.911], [3.46, 9.03, 10.214], [2.062, 7.975, 12.31], [0.894, 8.317, 9.993], [4.503, 9.983, 13.24], [10.065, 7.369, 7.891], [2.804, 2.816, 5.291], [7.881, 3.848, 8.487], [5.434, 0.264, 10.314], [6.749, 0.149, 11.268], [1.689, 9.894, 7.302], [1.978, 3.761, 7.568], [9.979, 5.111, 11.291], [0.226, 0.416, 17.365], [3.549, 8.567, 6.022], [7.71, 10.076, 7.958], [1.965, 8.973, 11.074], [1.087, 4.822, 10.885], [2.926, 2.761, 8.437], [8.186, 3.61, 5.272], [1.425, 3.113, 6.182], [5.957, 8.327, 9.447], [7.318, 8.116, 10.355], [0.702, 3.191, 10.639], [5.389, 6.37, 15.192], [9.139, 2.85, 12.384], [6.618, 0.984, 12.615], [8.158, 4.008, 13.251], [9.304, 6.249, 5.529], [7.235, 2.443, 5.947], [7.643, 9.903, 6.348], [7.726, 0.898, 5.656], [8.808, 3.2, 9.65], [2.081, 4.951, 12.08], [0.268, 4.088, 5.612], [0.856, 7.983, 5.713], [7.69, 4.449, 24.375], [8.772, 7.715, 20.725], [1.146, 2.696, 23.999], [6.22, 3.349, 16.789], [7.687, 0.95, 24.371], [-0.326, 9.697, 22.614], [9.06, 7.946, 22.9], [2.903, 9.485, 18.818], [5.753, 1.052, 15.122], [-0.328, 2.698, 22.612], [1.955, 4.383, 16.985], [8.496, 6.24, 18.594], [8.971, 1.016, 20.817], [2.397, 9.704, 22.416], [3.701, 8.153, 20.789], [1.146, 9.697, 24.001], [1.146, 6.196, 23.995], [6.397, 6.197, 24.003], [5.309, 9.827, 17.808], [2.844, 2.648, 20.137], [3.812, 7.949, 22.897], [-0.377, 7.444, 19.128], [2.44, 7.949, 24.367], [4.887, 9.798, 19.697], [7.343, 6.006, 20.232], [6.558, 0.772, 19.896], [6.393, 2.696, 24.0], [1.493, 3.588, 18.906], [7.723, 2.627, 20.302], [0.109, 2.138, 18.329], [-0.003, 0.948, 24.427], [6.444, 7.205, 14.275], [2.44, 4.446, 24.366], [9.06, 0.947, 22.9], [5.189, 3.249, 15.029], [5.249, 7.951, 24.428], [4.922, 2.696, 22.609], [1.403, 6.771, 19.435], [4.172, 2.784, 18.731], [8.447, 9.724, 18.2], [1.824, 9.926, 20.339], [2.399, 6.199, 22.411], [3.54, 3.619, 16.099], [4.925, 6.199, 22.613], [3.808, 0.946, 22.9], [-0.001, 4.45, 24.425], [8.659, 4.441, 20.817], [7.648, 9.697, 22.416], [6.395, 9.697, 24.0], [9.058, 4.448, 22.9], [7.69, 7.947, 24.373], [5.122, 4.456, 18.133], [-0.001, 7.944, 24.426], [3.302, 6.29, 20.087], [8.091, 9.745, 20.25], [6.564, 4.069, 19.517], [8.684, 2.518, 18.508], [1.251, 5.898, 16.034], [5.348, 6.16, 19.539], [7.647, 6.197, 22.417], [-0.325, 6.196, 22.606], [5.248, 4.447, 24.424], [3.678, 0.769, 20.75], [0.011, 9.263, 19.882], [3.811, 4.447, 22.895], [5.246, 0.946, 24.426], [2.393, 2.693, 22.412], [2.439, 0.949, 24.375], [3.538, 4.449, 20.82], [7.644, 2.701, 22.416], [1.264, 1.284, 19.889], [4.926, 9.698, 22.607], [6.97, 9.066, 11.654], [2.428, 7.83, 17.002], [6.57, 7.867, 17.645], [4.967, 9.28, 15.674], [5.942, 5.924, 16.664], [7.325, 3.156, 14.332], [5.131, 5.052, 14.269], [-0.099, 8.264, 17.263], [0.726, 6.236, 13.688], [3.741, 5.732, 9.426], [8.485, 4.565, 16.496], [7.715, 8.578, 14.962], [8.408, 1.154, 14.434], [0.269, 3.247, 16.685], [7.258, 4.419, 11.944], [3.312, 5.588, 18.11], [2.799, 2.109, 11.604], [4.442, 7.594, 12.667], [6.808, 1.062, 17.351], [10.087, 0.632, 12.056], [6.438, 8.583, 20.095]]}, "run_times": ["melt and quench of 2 cells with the learned potential PET-MAD, 64 runs (165 atoms): 2,866 to 7,043 s each on 4 vCPUs (AMD EPYC, Intel Xeon).", "r²SCAN relaxation, 124 runs (165 atoms): 115 to 1,288 s each on 16 vCPUs (AMD EPYC, Intel Xeon).", "HSE06 single point, 4 runs (165 atoms): 513 to 999 s each on 16 vCPUs (AMD EPYC, Intel Xeon)."]}